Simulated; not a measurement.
{"series": "Responses to fields and strains: AlN with 2 Sr on cation sites and 2 X on cation sites, in a cell of 48 formula units, stress-free", "what_changes": "the element X", "about": "These values are gathered from the members' own records, and the series may have further members that aren't given here. A pair of members is compared in the methods that have both. The methods disagree on it if two put it in opposite orders, each by more than any stated margin, and it's otherwise too close to tell if one is within that margin. Signs are counted likewise. A percentage is null where the mean size is within the margin. Agreement between methods doesn't show that they're right.", "quantities": [{"quantity": "the wurtzite phase's static permittivity along c", "methods_and_checks": ["DFT, for one domain at 0 K, from structures that the learned potential PET-MAD proposed. Each functional has its own relaxations. Against measurements, the static permittivity of stress-free cells in r²SCAN+rVV10 had errors of −35 to +15% (9 values) in AlN and its alloys."], "members": [{"member": "Ti", "r²SCAN+rVV10": 10.78, "r²SCAN": 10.8, "PBEsol": 11.46, "LDA": 11.21, "HSE06": 10.7}, {"member": "Zr", "r²SCAN+rVV10": 11.06, "r²SCAN": 11.12, "PBEsol": 11.7, "LDA": 11.43, "HSE06": 11.01}, {"member": "Hf", "r²SCAN+rVV10": 10.87, "r²SCAN": 10.92, "PBEsol": 11.51, "LDA": 11.24, "HSE06": 10.83}, {"member": "Si", "r²SCAN+rVV10": 10.31, "r²SCAN": 10.35, "PBEsol": 10.9, "LDA": 10.66, "HSE06": 10.21}, {"member": "Ge", "r²SCAN+rVV10": 10.26, "r²SCAN": 10.3, "PBEsol": 10.88, "LDA": 10.63, "HSE06": 10.17}, {"member": "Sn", "r²SCAN+rVV10": 10.52, "r²SCAN": 10.56, "PBEsol": 11.13, "LDA": 10.87, "HSE06": 10.41}], "agreement": {"margin": 0.05, "all methods": {"on_each_member's_sign": {"agree": 6, "disagree": 0}, "on_each_pair's_order": {"agree": 13, "disagree": 0, "too_close_to_tell": 2}}, "r²SCAN against r²SCAN+rVV10": {"on_each_member's_sign": {"agree": 6, "disagree": 0}, "on_each_pair's_order": {"agree": 14, "disagree": 0, "too_close_to_tell": 1}, "mean_difference": 0.0417, "mean_absolute_difference_as_percent_of_the_mean_size": 0.4, "mean_absolute_difference_in_changes_between_members_as_percent_of_their_mean_size": 3.9}, "PBEsol against r²SCAN+rVV10": {"on_each_member's_sign": {"agree": 6, "disagree": 0}, "on_each_pair's_order": {"agree": 13, "disagree": 0, "too_close_to_tell": 2}, "mean_difference": 0.63, "mean_absolute_difference_as_percent_of_the_mean_size": 5.9, "mean_absolute_difference_in_changes_between_members_as_percent_of_their_mean_size": 9.4}, "LDA against r²SCAN+rVV10": {"on_each_member's_sign": {"agree": 6, "disagree": 0}, "on_each_pair's_order": {"agree": 13, "disagree": 0, "too_close_to_tell": 2}, "mean_difference": 0.373, "mean_absolute_difference_as_percent_of_the_mean_size": 3.5, "mean_absolute_difference_in_changes_between_members_as_percent_of_their_mean_size": 7.7}, "HSE06 against r²SCAN+rVV10": {"on_each_member's_sign": {"agree": 6, "disagree": 0}, "on_each_pair's_order": {"agree": 14, "disagree": 0, "too_close_to_tell": 1}, "mean_difference": -0.0783, "mean_absolute_difference_as_percent_of_the_mean_size": 0.7, "mean_absolute_difference_in_changes_between_members_as_percent_of_their_mean_size": 8.6}}}, {"quantity": "the wurtzite phase's e33, in C/m²", "methods_and_checks": ["DFT, for one domain at 0 K, from structures that the learned potential PET-MAD proposed. Each functional has its own relaxations. Against measurements, the constants e of stress-free cells in r²SCAN+rVV10 had errors of −13 to +24% (14 values) in AlN and its alloys."], "members": [{"member": "Ti", "r²SCAN+rVV10": 1.63, "r²SCAN": 1.58, "PBEsol": 1.7, "LDA": 1.78, "HSE06": 1.64}, {"member": "Zr", "r²SCAN+rVV10": 1.69, "r²SCAN": 1.65, "PBEsol": 1.77, "LDA": 1.84, "HSE06": 1.71}, {"member": "Hf", "r²SCAN+rVV10": 1.7, "r²SCAN": 1.65, "PBEsol": 1.77, "LDA": 1.84, "HSE06": 1.72}, {"member": "Si", "r²SCAN+rVV10": 1.5, "r²SCAN": 1.46, "PBEsol": 1.56, "LDA": 1.63, "HSE06": 1.51}, {"member": "Ge", "r²SCAN+rVV10": 1.49, "r²SCAN": 1.45, "PBEsol": 1.55, "LDA": 1.61, "HSE06": 1.5}, {"member": "Sn", "r²SCAN+rVV10": 1.55, "r²SCAN": 1.51, "PBEsol": 1.6, "LDA": 1.67, "HSE06": 1.55}], "agreement": {"margin": 0.015, "all methods": {"on_each_member's_sign": {"agree": 6, "disagree": 0}, "on_each_pair's_order": {"agree": 13, "disagree": 0, "too_close_to_tell": 2}}, "r²SCAN against r²SCAN+rVV10": {"on_each_member's_sign": {"agree": 6, "disagree": 0}, "on_each_pair's_order": {"agree": 13, "disagree": 0, "too_close_to_tell": 2}, "mean_difference": -0.0433, "mean_absolute_difference_as_percent_of_the_mean_size": 2.7, "mean_absolute_difference_in_changes_between_members_as_percent_of_their_mean_size": 4.7}, "PBEsol against r²SCAN+rVV10": {"on_each_member's_sign": {"agree": 6, "disagree": 0}, "on_each_pair's_order": {"agree": 13, "disagree": 0, "too_close_to_tell": 2}, "mean_difference": 0.065, "mean_absolute_difference_as_percent_of_the_mean_size": 4.1, "mean_absolute_difference_in_changes_between_members_as_percent_of_their_mean_size": 11.2}, "LDA against r²SCAN+rVV10": {"on_each_member's_sign": {"agree": 6, "disagree": 0}, "on_each_pair's_order": {"agree": 13, "disagree": 0, "too_close_to_tell": 2}, "mean_difference": 0.135, "mean_absolute_difference_as_percent_of_the_mean_size": 8.5, "mean_absolute_difference_in_changes_between_members_as_percent_of_their_mean_size": 14.7}, "HSE06 against r²SCAN+rVV10": {"on_each_member's_sign": {"agree": 6, "disagree": 0}, "on_each_pair's_order": {"agree": 13, "disagree": 0, "too_close_to_tell": 2}, "mean_difference": 0.0117, "mean_absolute_difference_as_percent_of_the_mean_size": 0.7, "mean_absolute_difference_in_changes_between_members_as_percent_of_their_mean_size": 7.6}}}, {"quantity": "the wurtzite phase's d33 with its plane clamped, in pm/V", "methods_and_checks": ["DFT, for one domain at 0 K, from structures that the learned potential PET-MAD proposed. Each functional has its own relaxations. Against measurements, the constants d of stress-free cells in r²SCAN+rVV10 had errors of −22 to +28% (9 values) in AlN and its alloys."], "members": [{"member": "Ti", "r²SCAN+rVV10": 4.89, "r²SCAN": 4.75, "PBEsol": 5.54, "LDA": 5.54, "HSE06": 4.93}, {"member": "Zr", "r²SCAN+rVV10": 5.12, "r²SCAN": 5.01, "PBEsol": 5.84, "LDA": 5.79, "HSE06": 5.25}, {"member": "Hf", "r²SCAN+rVV10": 5.16, "r²SCAN": 5.04, "PBEsol": 5.84, "LDA": 5.8, "HSE06": 5.27}, {"member": "Si", "r²SCAN+rVV10": 4.13, "r²SCAN": 4.03, "PBEsol": 4.67, "LDA": 4.65, "HSE06": 4.2}, {"member": "Ge", "r²SCAN+rVV10": 4.16, "r²SCAN": 4.05, "PBEsol": 4.68, "LDA": 4.66, "HSE06": 4.22}, {"member": "Sn", "r²SCAN+rVV10": 4.5, "r²SCAN": 4.38, "PBEsol": 5.01, "LDA": 4.99, "HSE06": 4.53}], "agreement": {"margin": 0.05, "all methods": {"on_each_member's_sign": {"agree": 6, "disagree": 0}, "on_each_pair's_order": {"agree": 13, "disagree": 0, "too_close_to_tell": 2}}, "r²SCAN against r²SCAN+rVV10": {"on_each_member's_sign": {"agree": 6, "disagree": 0}, "on_each_pair's_order": {"agree": 13, "disagree": 0, "too_close_to_tell": 2}, "mean_difference": -0.117, "mean_absolute_difference_as_percent_of_the_mean_size": 2.5, "mean_absolute_difference_in_changes_between_members_as_percent_of_their_mean_size": 2.9}, "PBEsol against r²SCAN+rVV10": {"on_each_member's_sign": {"agree": 6, "disagree": 0}, "on_each_pair's_order": {"agree": 13, "disagree": 0, "too_close_to_tell": 2}, "mean_difference": 0.603, "mean_absolute_difference_as_percent_of_the_mean_size": 12.9, "mean_absolute_difference_in_changes_between_members_as_percent_of_their_mean_size": 19.5}, "LDA against r²SCAN+rVV10": {"on_each_member's_sign": {"agree": 6, "disagree": 0}, "on_each_pair's_order": {"agree": 13, "disagree": 0, "too_close_to_tell": 2}, "mean_difference": 0.578, "mean_absolute_difference_as_percent_of_the_mean_size": 12.4, "mean_absolute_difference_in_changes_between_members_as_percent_of_their_mean_size": 17.5}, "HSE06 against r²SCAN+rVV10": {"on_each_member's_sign": {"agree": 6, "disagree": 0}, "on_each_pair's_order": {"agree": 13, "disagree": 0, "too_close_to_tell": 2}, "mean_difference": 0.0733, "mean_absolute_difference_as_percent_of_the_mean_size": 1.6, "mean_absolute_difference_in_changes_between_members_as_percent_of_their_mean_size": 8.6}}}, {"quantity": "the wurtzite phase's thickness coupling kt², in %", "methods_and_checks": ["DFT, for one domain at 0 K, from structures that the learned potential PET-MAD proposed. Each functional has its own relaxations. Against measurements, the coupling of stress-free cells in r²SCAN+rVV10 had errors of −4 to +94% (7 values) in AlN and its alloys."], "members": [{"member": "Ti", "r²SCAN+rVV10": 7.7, "r²SCAN": 7.3, "PBEsol": 8.5, "LDA": 9.0, "HSE06": 7.9}, {"member": "Zr", "r²SCAN+rVV10": 8.1, "r²SCAN": 7.7, "PBEsol": 9.1, "LDA": 9.5, "HSE06": 8.4}, {"member": "Hf", "r²SCAN+rVV10": 8.3, "r²SCAN": 7.9, "PBEsol": 9.2, "LDA": 9.7, "HSE06": 8.6}, {"member": "Si", "r²SCAN+rVV10": 6.4, "r²SCAN": 6.0, "PBEsol": 7.0, "LDA": 7.4, "HSE06": 6.6}, {"member": "Ge", "r²SCAN+rVV10": 6.4, "r²SCAN": 6.0, "PBEsol": 7.0, "LDA": 7.4, "HSE06": 6.6}, {"member": "Sn", "r²SCAN+rVV10": 7.0, "r²SCAN": 6.6, "PBEsol": 7.5, "LDA": 8.0, "HSE06": 7.1}], "agreement": {"margin": 0.15, "all methods": {"on_each_member's_sign": {"agree": 6, "disagree": 0}, "on_each_pair's_order": {"agree": 13, "disagree": 0, "too_close_to_tell": 2}}, "r²SCAN against r²SCAN+rVV10": {"on_each_member's_sign": {"agree": 6, "disagree": 0}, "on_each_pair's_order": {"agree": 14, "disagree": 0, "too_close_to_tell": 1}, "mean_difference": -0.4, "mean_absolute_difference_as_percent_of_the_mean_size": 5.5, "mean_absolute_difference_in_changes_between_members_as_percent_of_their_mean_size": 0.0}, "PBEsol against r²SCAN+rVV10": {"on_each_member's_sign": {"agree": 6, "disagree": 0}, "on_each_pair's_order": {"agree": 13, "disagree": 0, "too_close_to_tell": 2}, "mean_difference": 0.733, "mean_absolute_difference_as_percent_of_the_mean_size": 10.0, "mean_absolute_difference_in_changes_between_members_as_percent_of_their_mean_size": 23.5}, "LDA against r²SCAN+rVV10": {"on_each_member's_sign": {"agree": 6, "disagree": 0}, "on_each_pair's_order": {"agree": 14, "disagree": 0, "too_close_to_tell": 1}, "mean_difference": 1.18, "mean_absolute_difference_as_percent_of_the_mean_size": 16.2, "mean_absolute_difference_in_changes_between_members_as_percent_of_their_mean_size": 22.9}, "HSE06 against r²SCAN+rVV10": {"on_each_member's_sign": {"agree": 6, "disagree": 0}, "on_each_pair's_order": {"agree": 14, "disagree": 0, "too_close_to_tell": 1}, "mean_difference": 0.217, "mean_absolute_difference_as_percent_of_the_mean_size": 3.0, "mean_absolute_difference_in_changes_between_members_as_percent_of_their_mean_size": 8.5}}}, {"quantity": "the wurtzite phase's C33, in GPa", "methods_and_checks": ["DFT, for one domain at 0 K, from structures that the learned potential PET-MAD proposed. Each functional has its own relaxations. Against measurements, the stiffness of stress-free cells in r²SCAN+rVV10 had errors of −16 to +14% (19 values) in AlN and its alloys."], "members": [{"member": "Ti", "r²SCAN+rVV10": 334.0, "r²SCAN": 334.0, "PBEsol": 308.0, "LDA": 321.0, "HSE06": 332.0}, {"member": "Zr", "r²SCAN+rVV10": 329.0, "r²SCAN": 329.0, "PBEsol": 303.0, "LDA": 317.0, "HSE06": 326.0}, {"member": "Hf", "r²SCAN+rVV10": 329.0, "r²SCAN": 328.0, "PBEsol": 303.0, "LDA": 317.0, "HSE06": 326.0}, {"member": "Si", "r²SCAN+rVV10": 362.0, "r²SCAN": 361.0, "PBEsol": 334.0, "LDA": 350.0, "HSE06": 359.0}, {"member": "Ge", "r²SCAN+rVV10": 358.0, "r²SCAN": 357.0, "PBEsol": 330.0, "LDA": 346.0, "HSE06": 355.0}, {"member": "Sn", "r²SCAN+rVV10": 345.0, "r²SCAN": 344.0, "PBEsol": 319.0, "LDA": 335.0, "HSE06": 343.0}], "agreement": {"margin": 1.5, "all methods": {"on_each_member's_sign": {"agree": 6, "disagree": 0}, "on_each_pair's_order": {"agree": 14, "disagree": 0, "too_close_to_tell": 1}}, "r²SCAN against r²SCAN+rVV10": {"on_each_member's_sign": {"agree": 6, "disagree": 0}, "on_each_pair's_order": {"agree": 14, "disagree": 0, "too_close_to_tell": 1}, "mean_difference": -0.667, "mean_absolute_difference_as_percent_of_the_mean_size": 0.2, "mean_absolute_difference_in_changes_between_members_as_percent_of_their_mean_size": 3.0}, "PBEsol against r²SCAN+rVV10": {"on_each_member's_sign": {"agree": 6, "disagree": 0}, "on_each_pair's_order": {"agree": 14, "disagree": 0, "too_close_to_tell": 1}, "mean_difference": -26.7, "mean_absolute_difference_as_percent_of_the_mean_size": 7.8, "mean_absolute_difference_in_changes_between_members_as_percent_of_their_mean_size": 6.1}, "LDA against r²SCAN+rVV10": {"on_each_member's_sign": {"agree": 6, "disagree": 0}, "on_each_pair's_order": {"agree": 14, "disagree": 0, "too_close_to_tell": 1}, "mean_difference": -11.8, "mean_absolute_difference_as_percent_of_the_mean_size": 3.5, "mean_absolute_difference_in_changes_between_members_as_percent_of_their_mean_size": 5.7}, "HSE06 against r²SCAN+rVV10": {"on_each_member's_sign": {"agree": 6, "disagree": 0}, "on_each_pair's_order": {"agree": 14, "disagree": 0, "too_close_to_tell": 1}, "mean_difference": -2.67, "mean_absolute_difference_as_percent_of_the_mean_size": 0.8, "mean_absolute_difference_in_changes_between_members_as_percent_of_their_mean_size": 3.0}}}]}